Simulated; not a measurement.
{"material": "amorphous C₆₅B₂₈H₇ at 1.862 g/cm³", "nominal_atomic_percent": {"B": 28.0, "C": 65.0, "H": 7.0}, "how_its_cells_were_made": "Learned potentials (NEPs) cooled 6 melts of about 105 atoms (starting temperature 3800 to 4000 K) at 8.3 to 140 K/ps, at the stated density. Of several coolings of each, the amorphous one of lowest energy was annealed by the learned potential PET-MAD. The amorphous ones were 4 from NEP89. VASP, in r²SCAN+rVV10 without spin, then relaxed each glass's atoms at 0 K. Springs hindered gas molecules from forming while it was hot. The density is an input. So fast a quench leaves far more dangling bonds than a real film has, and the composition may really crystallise or unmix.", "cell": "Number 4 of 4. One cell's values scatter about the glass's.", "atoms_in_the_cell": {"B": 30, "C": 69, "H": 8}, "structure": {"method": "A learned potential's quench, last relaxed in r²SCAN+rVV10 by our DFT code.", "cubic_cell_side_angstrom": 10.117, "positions_angstrom": {"B": [[5.59, 2.7, 5.61], [1.59, 1.62, 1.01], [4.59, 0.97, 2.87], [7.18, 1.45, 10.09], [4.37, 1.17, 7.12], [6.53, 6.36, 5.69], [1.93, 1.67, 7.42], [4.23, 0.01, 4.25], [8.81, 4.72, 0.21], [4.69, 7.18, 9.71], [7.13, 5.53, 2.02], [8.13, 3.22, 6.2], [4.16, 3.04, 8.33], [4.87, 9.19, 1.6], [2.6, 8.07, 1.73], [7.28, 1.64, 2.0], [5.62, 5.08, 3.86], [5.45, 4.64, 9.71], [4.43, 6.61, 2.1], [4.53, 1.91, 0.6], [0.93, 6.75, 3.56], [6.05, 7.64, 3.51], [0.4, 7.01, 7.82], [9.81, 8.25, 3.02], [7.42, 9.48, 6.63], [0.54, 3.42, 6.3], [8.26, 6.6, 8.2], [8.08, 5.64, 4.27], [9.51, 6.93, 5.58], [5.84, 0.05, 3.62]], "C": [[3.54, 10.04, 7.64], [8.21, 3.0, 2.03], [5.76, 1.23, 6.2], [0.63, 5.43, 4.27], [9.96, 3.81, 0.56], [4.1, 7.86, 1.22], [6.78, 4.96, 4.84], [5.46, 10.11, 5.31], [9.86, 9.84, 7.25], [1.45, 5.01, 9.31], [3.28, 2.41, 7.2], [3.06, 5.0, 3.8], [3.12, 3.22, 5.96], [2.09, 2.84, 0.26], [2.81, 7.76, 8.29], [9.6, 1.18, 7.02], [7.62, 9.04, 2.28], [5.97, 9.37, 9.1], [1.49, 8.04, 7.82], [5.81, 6.14, 2.73], [4.26, 4.38, 4.17], [8.23, 0.23, 2.02], [3.86, 4.4, 9.78], [0.54, 2.1, 7.05], [6.1, 1.49, 3.09], [0.44, 9.38, 2.22], [6.21, 7.69, 5.04], [1.13, 9.38, 7.56], [9.46, 5.34, 5.03], [4.02, 0.59, 1.38], [6.73, 6.42, 8.4], [3.13, 6.01, 2.78], [8.38, 7.88, 2.59], [6.02, 6.2, 9.63], [5.43, 3.87, 8.24], [4.96, 8.49, 8.9], [8.84, 8.9, 7.03], [2.07, 6.89, 2.57], [9.54, 2.76, 1.39], [6.69, 3.82, 5.89], [7.85, 6.55, 2.94], [0.12, 7.83, 4.48], [7.55, 4.22, 1.22], [3.51, 3.01, 10.09], [7.17, 0.89, 6.67], [2.18, 0.21, 7.58], [1.14, 3.86, 10.1], [6.23, 8.95, 5.71], [2.51, 0.47, 1.4], [3.34, 6.65, 9.02], [6.68, 0.16, 9.53], [0.14, 1.57, 1.46], [8.27, 1.73, 6.69], [1.88, 3.79, 5.62], [9.11, 5.68, 9.15], [0.37, 5.8, 8.77], [6.06, 2.33, 0.61], [6.16, 8.97, 2.64], [6.11, 4.44, 7.16], [1.83, 9.41, 1.85], [9.14, 7.4, 7.1], [2.85, 5.37, 9.31], [4.26, 3.39, 5.17], [9.35, 4.2, 6.04], [3.83, 8.77, 8.14], [6.35, 3.7, 0.53], [6.41, 5.85, 7.16], [1.82, 4.7, 4.52], [9.66, 0.37, 1.95]], "H": [[6.19, 2.29, 3.84], [6.7, 6.49, 0.34], [8.2, 1.92, 9.69], [9.14, 4.61, 7.06], [3.77, 1.25, 3.97], [3.36, 9.3, 4.26], [8.39, 3.27, 3.08], [0.75, 8.65, 4.84]]}}, "density": {"method": "It's an input.", "g_per_cm3": 1.86}, "pressure": {"method": "The static pressure at that density, in r²SCAN+rVV10 by our DFT code.", "known_error": "It was within 1.5 GPa of VASP's in 19 films. It depends on the quench, and isn't a prediction of a deposited film's stress.", "gpa": -3.4}, "thermal_conductivity": {"method": "Calculated by the harmonic theory of Allen and Feldman, in r²SCAN+rVV10 without spin, by our plane-wave PAW DFT code. That relaxed the cell's atoms again at its volume, to 0.003 eV/Å, and found its force constants by perturbation theory, at 500 eV and the k-point (¼, ¼, ¼). They were interpolated to 4×4×4 wavevectors. The long-ranged forces of the Born charges are left out in this cell, where the filled and empty levels at that k-point, which may be a defect's, lie within 0.5 eV, and the levels there are smeared by 0.05 eV. A mode's diffusivity sums its couplings to the others by the heat flux, and we gave that sum's delta function a Gaussian's standard deviation of 2.4 meV, which is four spacings of the lower half of the modes. The modes have Bose–Einstein statistics, and the structure is frozen at every temperature. Anharmonicity, the long free paths of sound waves, any electrons' heat and a film's interfaces are left out.", "known_error": "It failed its check, and can read far too low. For 17 films of silicon nitride, silicon and carbon at room temperature, it gave a median 0.7 of the measured value, and 0.4 to 1.0 for eight in ten. It told them apart no better than one constant does. Hydrogenated silicon came out at a third of the measured value, and a bulk diamond-like carbon at under a tenth. Three carbon films read 0.8 to 1.5 at room temperature, and 0.4 to 0.9 at 100 K.", "cautions": ["Some of these results are doubtful; see the notes after them."], "at_300_k_w_per_m_k": 1.67, "along_x_y_and_z_at_300_k_w_per_m_k": [1.99, 2.15, 0.852], "by_temperature_w_per_m_k": {"100 K": 0.454, "150 K": 0.792, "200 K": 1.12, "250 K": 1.42, "300 K": 1.67, "400 K": 2.03, "500 K": 2.27, "600 K": 2.42}, "notes_on_the_results": {"cautions": ["In this cell, halving or doubling the Gaussian changes the value at 100 K by 13%."]}}, "notes_on_the_results": {"remarks": ["2 of the 6 melts ended with crystallites or stacked layers, and are left out."]}, "run_times": ["r²SCAN+rVV10 relaxation, perturbation theory and Allen–Feldman sums in our DFT code (107 atoms): 431 s on 16 vCPUs (AMD EPYC)."]}